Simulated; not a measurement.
{"formula": "LaUO2Cl2", "space_group": "P4mm", "property": "relaxed structure and formation energy", "method": {"name": "r²SCAN+U (U = 1 eV on uranium)", "program": "dft", "known_error": "On oxides and halides of Ce and uranium in our tests, it missed measured formation enthalpies by 0.04 eV per atom on average."}, "notes": ["A learned potential took the relaxation's first steps, and DFT finished it. No distortion of lower symmetry was looked for, except any that an order of spins or orbitals brings, so the crystal may be unstable against one.", "The values with spin–orbit coupling rest on a further run, with no atom moved and the spins started along c. All the others leave it out.", "The hull is built from a list of measured and predicted phases of these elements, in the same method. Most of those were relaxed by a learned potential and then loosely by DFT, which in a few left the potential's cell as it was.", "The energies of the metals with a U, and of O₂, F₂ and Cl₂, each have a shift that is fitted to measured formation enthalpies.", "A label such as Cl1 counts that element's sites, in the structure's order.", "Our list of phases has no other structure of this formula, so none was compared.", "The moments on uranium are the spins alone, without the orbital moment, which opposes the spin and is usually as large or larger. The real moments on uranium, and their order, may be quite different, or they may vanish.", "Uranium has no stable isotope, so this crystal is radioactive.", "Its gap is called direct or indirect in the zone of the magnetic cell, which is twice as large as the crystal's primitive cell and folds its bands.", "The formation energy isn't corrected for spin–orbit coupling.", "In our tests on UO₂, CeO₂ and CeF₃, the gap in r²SCAN+U was about 1 to 3 eV too narrow (against the measured gaps in Chen and Kaltsoyannis, J. Phys. Chem. C 126, 11426, 2022; Lukens et al., Chemical Science, 2023; and Itoh et al., Journal of Luminescence, 2009).", "With spin–orbit coupling a gap in r²SCAN+U is usually too narrow, so it needn't be nearer the real one than the gap without.", "r²SCAN+U can choose the wrong magnetic order, or give one to a crystal that really has none."], "caution": "Some of these results are doubtful; see the notes after them.", "structure": {"cell": {"a": 4.082, "c": 6.929}, "sites": [["La", "1a", 0, 0, 0], ["U", "1b", 0.5, 0.5, 0.3555], ["O", "2c", 0.5, 0, 0.18], ["Cl", "1a", 0, 0, 0.5461], ["Cl", "1b", 0.5, 0.5, 0.8105]], "relaxed_in": "r²SCAN+U (U = 1 eV on uranium)", "before_relaxation": {"source": "a calculated one from the Open Quantum Materials Database", "space_group": "P4mm", "cell": {"a": 4.115, "c": 6.881}, "sites": [["La", "1a", 0, 0, 0], ["U", "1b", 0.5, 0.5, 0.3551], ["O", "2c", 0.5, 0, 0.1726], ["Cl", "1a", 0, 0, 0.5449], ["Cl", "1b", 0.5, 0.5, 0.8024]]}}, "values": {"formation_energy_eV_per_atom": -3.258, "energy_above_hull_meV_per_atom": 0, "band_gap_eV": 1.13, "gap_is_direct": false, "least_direct_gap_eV": 1.37, "density_g_per_cm3": 6.9, "volume_Å3_per_atom": 19.24, "magnetic_order": "antiferromagnetic", "kind_of_order_is_decided_in_this_method": true, "net_moment_μB_per_formula_unit": 0.0, "band_gap_with_spin_orbit_eV": 0.98, "dimensions_of_bonding": 3, "is_polar": true, "nearest_neighbours_Å": {"U–O": 2.38, "La–O": 2.39, "La–Cl": 3.15, "U–Cl": 3.15}, "neighbours": {"La": "4 O at 2.39 Å and 5 Cl (1 at 3.15 and 4 at 3.17 Å) [1 more Cl at 3.78 Å]", "U": "4 O at 2.38 Å and 5 Cl (1 at 3.15 and 4 at 3.17 Å) [1 more Cl at 3.78 Å]", "O": "2 U at 2.38 Å and 2 La at 2.39 Å", "Cl1": "1 La at 3.15 Å and 4 U at 3.17 Å", "Cl2": "1 U at 3.15 Å and 4 La at 3.17 Å"}, "shortest_distances_of_other_pairs_Å": {"La–U": 3.79}, "lowest_mixture_of_other_formulas": [{"formula": "LaOCl", "space_group": "P4/nmm", "share_of_atoms": 0.5, "formation_energy_eV_per_atom": -3.552, "structure_is_from": "the Materials Project"}, {"formula": "UOCl", "space_group": "P4/nmm", "share_of_atoms": 0.5, "formation_energy_eV_per_atom": -2.963, "structure_is_by_analogy": true}], "energy_above_that_mixture_meV_per_atom": 0}, "notes_on_the_results": {"notes": ["Through its 4 O and 5 Cl, La shares faces with 4 La, edges with 8 U, and corners with 4 La. Through its 4 O and 5 Cl, U shares faces with 4 U, edges with 8 La, and corners with 4 U.", "The formation energy is relative to double hcp La, uranium's fitted energy, O₂'s fitted energy and Cl₂'s fitted energy.", "Occupations of the f shells' natural orbitals, out of 1 for each spin, with U = 1 eV on uranium: U, majority 0.98 × 2, 0.92, 0.03 × 4 and minority 0.04, 0.03 × 3, 0.02 × 3. These 5f orbitals are found without spin–orbit coupling, which would mix them, so the real states are combinations of them.", "The electrons with a U may settle in several states, and this is the lowest that a search found in this cell."]}, "run_times": {"relaxation_and_ground_state": ["The learned potential PET-OMat, first guess at the structure, which DFT may not use (6 atoms): 12 s on 4 vCPUs (AMD EPYC).", "r²SCAN+U single point, 18 runs: from 17 s (6 atoms, 100 k-points, light settings) to 3.4 min (12 atoms, 200 k-points, spin-polarised) on 4 vCPUs (Intel Xeon), summing to 18 min.", "r²SCAN+U search for the lowest filling of the orbitals, 2 runs (spin-polarised, light settings): 18 s (12 atoms, 16 k-points) and 5.4 min (6 atoms, 32 k-points) on 4 vCPUs (Intel Xeon).", "r²SCAN+U relaxation (6 atoms, 384 k-points, spin-polarised, 7 steps): 47 s on 16 vCPUs (Intel Xeon).", "r²SCAN+U single point with band energies, 2 runs (12 atoms, 200 k-points, spin-polarised): 46 s (bands at 39 k-points) and 58 s (bands at 15 k-points) on 16 vCPUs (Intel Xeon).", "r²SCAN+U single point with band energies (12 atoms, 32 k-points, bands at 9 k-points, spin-polarised): 63 s on 4 vCPUs (Intel Xeon).", "r²SCAN+U+SOC single point with band energies, 2 runs (12 atoms, 32 k-points): 55 s (bands at 9 k-points) and 4.5 min (with a search for the band edges over many further k-points) on 16 vCPUs (Intel Xeon).", "Together these used 3.8 vCPU-hours."]}}